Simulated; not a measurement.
{"formula": "Sc2Pt2Bi", "space_group": "P4/mbm", "property": "plasma frequency and Fermi velocity", "method": {"name": "r²SCAN", "program": "The DFT code and BoltzTraP2 26.3.1", "known_error": "In our tests on 28 metals, its plasma frequencies missed the measured ones by 13% in the median and were mostly too high, most of all in the magnets Fe and FeSn, at 1.7 and 2.6 times the measured."}, "notes": ["BoltzTraP2 interpolated the bands from 686 irreducible k-points. The sums over the Fermi surface are at 300 K, without spin–orbit coupling. The plasma frequency is Drude's, unscreened. All electrons are taken to have one mean free path λ, which isn't calculated. Correlations that make electrons heavier are left out."], "structure": {"cell": {"a": 7.747, "c": 3.308}, "sites": [["Sc", "4g", 0.1608, 0.6608, 0], ["Pt", "4h", 0.3708, 0.8708, 0.5], ["Bi", "2b", 0, 0, 0.5]], "relaxed_in": "r²SCAN", "starting_structure": "a calculated one from the Alexandria database"}, "values": {"plasma_frequency_eV": 5.01, "rms_fermi_velocity_1e5_m_per_s": 6.43, "resistivity_times_mean_free_path_1e-16_ohm_m2": 13.8, "lowest_plasma_frequency_eV": 3.4, "highest_plasma_frequency_eV": 7.21, "resistivity_times_mean_free_path_along_best_axis_1e-16_ohm_m2": 7.27, "resistivity_times_mean_free_path_along_worst_axis_1e-16_ohm_m2": 25.0}, "ground_state": {"method": "r²SCAN", "program": "dft", "energy_above_hull_meV_per_atom": 94, "magnetic_order": "none"}, "notes_on_the_results": {"notes": ["The plasma frequency is 3.40 eV in the ab plane and 7.21 along c, with a root mean square of 5.01. On their own k-mesh, these sums have 0.46 states per eV and atom at the Fermi level.", "The resistivity times λ is 25.0 × 10⁻¹⁶ Ω m² in the ab plane and 7.27 along c, with a harmonic mean of 13.8."]}, "run_times": {"this_property": ["r²SCAN single point with band energies (10 atoms, 216 k-points, bands at 48 k-points): 18 s on 4 vCPUs (AMD EPYC).", "r²SCAN single point with band energies, 6 runs (10 atoms, 216 k-points): from 11 s (bands at 273 k-points) to 26 s (bands at 686 k-points) on 16 vCPUs (AMD EPYC), summing to 1.9 min.", "BoltzTraP2, band interpolation and Boltzmann transport, 4 runs (10 atoms, 8 bands): from 8 s (48 irreducible k-points) to 11 s (686 irreducible k-points) on 4 vCPUs (AMD EPYC), summing to 37 s.", "Together these used 34 vCPU-minutes."]}}